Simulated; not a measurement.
{"formula": "SrAuIn", "space_group": "P-62m", "property": "optical response and colour of a metal", "method": {"name": "r²SCAN", "program": "dft", "known_error": "In our tests on 21 metals, its reflectance near 633 nm missed the measured one by 4 percentage points in the median, but by 19 to 28 in copper, TiN and AuAl₂, and in an earlier test by 38 in VN."}, "notes": ["The spectrum is that of independent particles, without local fields or spin–orbit coupling. The free electrons' damping isn't calculated, but taken as 0.1 eV. The transitions between bands are smeared by 0.1 eV, and their lifetimes, which would smooth peaks and dips, are left out.", "A reflectance is a flat surface's at normal incidence, and the colour is that of its mirror reflection in daylight. They and ε are means over polarisations. The film is free-standing and has that mean ε, and the sunlight is AM1.5G. The sphere is far smaller than the wavelength, and a value for a range is a mean over photon energy. The dip is the lowest clear local minimum from 390 to 750 nm, and its place is only rough.", "r²SCAN puts the filled d bands of Au too high, so any transitions from them begin too low, in a true metal by some tenths of an eV.", "The lowest plasmon is taken as the first energy at which ε₁ rises through zero with an ε₂ under 2, or under 5 if that zero is sharp. The strongest peak of energy loss can lie far higher. Over 8 eV ε₁ often grazes zero, so the plasmon can be many eV wide, and another zero could have counted. Its energy hasn't been tested against measurement."], "caution": "The crystal's structure or ground state is in some doubt; see the notes after the results.", "structure": {"cell": {"a": 7.913, "c": 4.374}, "sites": [["Sr", "3f", 0.4125, 0, 0], ["Au", "1a", 0, 0, 0], ["Au", "2d", "1/3", "2/3", 0.5], ["In", "3g", 0.758, 0, 0.5]], "relaxed_in": "r²SCAN", "starting_structure": "a calculated one from the Alexandria database"}, "values": {"unscreened_plasma_energy_of_free_electrons_eV": 4.24, "least_unscreened_plasma_energy_over_polarisations_eV": 3.93, "polarisation_of_plasmon_and_onset": "along c", "lowest_plasmon_eV": 11.13, "interband_onset_eV": null, "reflectance_percent": {"450 nm": 53, "550 nm": 58, "633 nm": 66, "650 nm": 66}, "permittivity_at_633_nm": {"ε1": -9.9, "ε2": 15}, "dip_in_reflectance": {"wavelength_nm": 400, "reflectance_percent": 42}, "interband_ε2": {"0.5 eV": 52, "0.75 eV": 51, "1 eV": 34, "1.25 eV": 24, "1.5 eV": 20, "2 eV": 13, "3 eV": 6.8, "5 eV": 5.2}, "plasmonic_quality_−ε1/ε2_at_633_nm": 0.67, "colour_CIELAB": {"L*": 81, "a*": 3, "b*": 7, "C*": 8}, "sunlight_absorbed_by_an_opaque_piece_percent": 36, "daylight_through_a_10_nm_film_percent": 34, "width_of_hyperbolic_range_eV": 0.0, "absorption_of_a_small_sphere_in_water_um2_per_um3": {"400 to 700 nm": 27, "700 to 1350 nm": 5.3}, "mean_interband_ε2_from_800_to_2500_nm": 35}, "ground_state": {"method": "r²SCAN", "program": "dft", "energy_above_hull_meV_per_atom": 20, "magnetic_order": "none"}, "notes_on_the_results": {"notes": ["The free electrons' plasma energy is 4.24 eV (3.9 across c and 4.8 along c). The plasmon is given for light polarised along c, where the crystal conducts best. That polarisation's ε₁ first rises through zero at 3.00 eV, but with an ε₂ of 5.4 that is too damped to count as a plasmon. The lowest zero that is sharp, or has little loss, is the plasmon at 11.13 eV.", "Up to 8 eV, the mean ε₂ of the transitions between bands has a local peak of 5.9 at 4.8 eV. For light polarised along c, the ε₂ of the transitions between bands is already over 1 at 0.3 eV, the lowest energy that is looked at, so no onset is given. A clear window, in which it stays under 1 just above the plasmon, is looked for only where the plasmon lies under 5 eV.", "Between 0.5 and 5 eV, a small sphere of it in water absorbs with its most prominent peak at 4.48 eV, where its cross-section for each volume is 94 μm² per μm³ and ε is −2.2 + 3.6i for the polarisation that absorbs most. The sphere's plasmon needs ε₁ near −3.5 and a small ε₂.", "From 3.98 eV to 4.58 eV, ε₁ is negative for one polarisation and positive for another, and that is the widest of several such stretches. But to count as hyperbolic it has to be larger in size than ε₂ in both, and no such range is 0.05 eV wide. Within that stretch it comes nearest at 4.28 eV, where ε is −3.0 + 3.9i across c and 2.0 + 5.9i along c.", "The remaining notes are on the crystal's structure and ground state.", "The crystal lies 20 meV per atom above another structure of this formula, one from the Materials Project in space group Pnma."]}, "run_times": {"this_property": ["r²SCAN single point with independent-particle optics (9 atoms, 360 k-points, 146 bands, k·p interpolation between the k-points): 2.0 min on 4 vCPUs (AMD EPYC)."]}}